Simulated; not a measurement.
{"formula": "Nb4Co5Bi5", "space_group": "I-4", "property": "refractive index and optical absorption", "method": {"name": "r²SCAN by independent particles, moved to HSE06's gap, without excitons, local fields, phonons or spin–orbit coupling", "program": "dft", "known_error": "In our tests on 54 crystals with direct gaps over 1.2 eV, it missed the refractive index measured below the gap by 3% on average, while Abbe numbers were about a quarter too high, and absorption near the edge was often only half the measured."}, "notes": ["If p, d or f levels of Bi form a band edge, spin–orbit coupling mixes them, which can brighten a weak or forbidden transition, though not one that parity forbids.", "The onsets share the error of HSE06's gap. In our tests on eight compounds of Cr, Fe, Co or Ni without moments, HSE06's gap was always wider than the measured one, by 0.5 to 2.3 eV, about as much as it lay above plain r²SCAN's.", "Coordinates of k are in the reciprocal axes of the conventional cell.", "The remaining notes are on the crystal's structure and ground state.", "r²SCAN puts the magnetic metals Cr, Fe and Co too low in energy beside many of their compounds, so one that has been made can seem unstable, most of all where that element is among its competing phases."], "caution": "The crystal's structure or ground state is in some doubt; see the notes after the results.", "values": {"refractive_index_at_long_wavelengths": 4.48, "electronic_permittivity": 20.1, "refractive_index_at_589_nm": 6.54, "refractive_index_at_589_nm_by_polarisation": {"across c": 6.49, "along c": 6.64}, "birefringence_at_long_wavelengths": 0.028, "birefringence_at_589_nm": 0.154, "abbe_number": null, "onset_of_direct_absorption_at_1_per_μm_eV": 1.72, "onset_above_band_gap_eV": 0.42, "onset_of_direct_absorption_at_10_per_μm_eV": 1.85, "direct_absorption_at_589_nm_per_μm": 38, "efficiency_of_an_ideal_solar_cell_0.5_μm_thick_by_direct_absorption_percent": 20.4}, "structure": {"cell": {"a": 9.466, "c": 6.047}, "sites": [["Nb", "8g", 0.0947, 0.198, 0.2582], ["Co", "2a", 0, 0, 0], ["Co", "8g", 0.1074, 0.7162, 0.4715], ["Bi", "2c", 0, 0.5, 0.25], ["Bi", "8g", 0.0888, 0.2226, 0.7603]], "relaxed_in": "r²SCAN", "starting_structure": "a calculated one from the Open Quantum Materials Database"}, "ground_state": {"method": "r²SCAN", "program": "dft", "energy_above_hull_meV_per_atom": 67, "magnetic_order": "none"}, "notes_on_the_results": {"notes": ["Every transition is moved up by 0.35 eV, which makes the least direct gap 1.61 eV, as in HSE06. The band gap in HSE06 is 1.30 eV, and without phonons nothing is absorbed between the two.", "The transition across r²SCAN's least direct gap, at a point near k = (0, 0, 0.66), is forbidden or nearly so: its Kane energy 2|p|²/m is under 0.01 eV. The first transition at that point whose mean Kane energy is 1 eV or more lies 0.75 eV higher.", "The polarisations' onsets lie close together: their spread, from where one reaches 1 per μm to where all do, is 0.04 eV.", "Up to 9 eV, the mean ε₂, smoothed by 0.1 eV, has a peak of 36 at 2.4 eV.", "Light of 589 nm lies above the direct gap, so the index there is the real part of a complex one, which we haven't tested and which can change fast with the wavelength. The mean index doesn't rise from 656 nm to 486, where it is 6.38 and 5.31, so it has no Abbe number.", "Sunlight (AM1.5G) offers 35.8 mA/cm² above the band gap of 1.30 eV, of which a film 500 nm thick on a mirror, with no reflection at its front, absorbs 22.4 by direct transitions. With only the radiative loss of a perfect absorber with that gap, a film's efficiency would be 20.4%. With so indirect a gap a real film also absorbs with a phonon's help, as silicon does, and could be far more efficient.", "The remaining notes are on the crystal's structure and ground state.", "Spin–orbit coupling narrows the gap in r²SCAN little, if at all. In our tests on such compounds of Pb, Bi or Po, that gap was typically 20 to 30% narrower than HSE06's, which may itself be too wide."]}, "run_times": {"this_property": ["HSE06 single point with band energies (14 atoms, 81 k-points, bands at 5 k-points): 71 s on 16 vCPUs (AMD EPYC).", "r²SCAN single point with independent-particle optics (14 atoms, 81 k-points, 204 bands, k·p interpolation between the k-points): 2.5 min on 4 vCPUs (AMD EPYC).", "r²SCAN single point with independent-particle optics (14 atoms, 81 k-points, 1 k-point for the optics, 65 empty bands): 53 s on 4 vCPUs (AMD EPYC).", "Together these used 32 vCPU-minutes."]}}